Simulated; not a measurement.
{"formula": "Li2La2Ge3", "space_group": "Cmcm", "property": "Seebeck coefficient against doping and temperature", "of": {"carriers": "electrons"}, "method": {"name": "Boltzmann equation at a constant relaxation time, on r²SCAN's bands with spin–orbit coupling", "program": "The DFT code and BoltzTraP2 26.3.1", "known_error": "In our tests on six undoped semimetals at 300 K, it had the wrong sign in four, and missed the measured coefficients by 9 to 177 μV/K. In later tests with the DFT code on ScAs and WSi₂, whose bands overlap by over 1 eV, it had the right signs, and missed their small coefficients by up to 7 μV/K. Our only test on a doped crystal whose bands overlap by over 0.1 eV in r²SCAN was Cu₃SbSe₄, which is really a semiconductor, and there it missed measured coefficients by up to 340 μV/K."}, "notes": ["BoltzTraP2 interpolated the bands from 655 k-points that symmetry leaves distinct, and misses further points near the edges by about 13 meV.", "Each mass is that of one parabolic band with as many electrons and the same conductivity or Seebeck coefficient. Those are of the electrons alone, and count the undoped crystal's own among them.", "The values without an axis are for grains of all orientations side by side.", "While one sign of carrier conducts, the coefficient depends on how the relaxation time changes with energy, and not on its length. The second set of values has scattering in proportion to the density of states, which in doped crystals missed measurements by more, nearly always falling short, and sometimes had the wrong sign. Among undoped semimetals it had the measured sign in CoSi, NbP, NbAs, TaAs and ScAs, but on r²SCAN's bands not in Fe₂VAl.", "Doping only moves the Fermi level in the static crystal's bands, which is crude at 10²¹ per cm³. Phonon drag and polarons are left out, and whether the crystal can be so doped or so heated isn't calculated."], "caution": "Some of these results are doubtful; see the notes after them.", "structure": {"cell": {"a": 4.548, "b": 19.033, "c": 7.036}, "sites": [["Li", "8f", 0, 0.1896, 0.0616], ["La", "4c", 0, 0.3399, 0.25], ["La", "4c", 0, 0.5523, 0.25], ["Ge", "4c", 0, 0.72, 0.25], ["Ge", "8f", 0, 0.0604, 0.5709]], "relaxed_in": "r²SCAN", "starting_structure": "a measured one from the Crystallography Open Database"}, "values": {"seebeck_coefficient_microvolt_per_K": null}, "ground_state": {"method": "r²SCAN", "program": "dft", "energy_above_hull_meV_per_atom": 0, "magnetic_order": "none"}, "notes_on_the_results": {"notes": ["The interpolation misses further points near the edges by about 13 meV, which is more than our check allows. So the figures are only a guide, and aren't counted as this crystal's values.", "The undoped crystal's own electrons and holes change the coefficient by 10 μV/K or more up to 10²¹ per cm³ at 300 K, up to 10²¹ at 600 K and up to 10²¹ at 900 K, and the second set's often at heavier doping and lower temperature too. Those values hang on the overlap, and on giving electrons and holes the same relaxation time. r²SCAN can close a real gap.", "The bands have an overlap of 0.35 eV, against an overlap of 0.37 eV without spin–orbit coupling. A narrow gap or an overlap can change much with the method, and these results with it. r²SCAN puts empty f bands too low and filled ones too high, so these results would be unreliable if the narrow f bands of La lay near a band edge, which this calculation doesn't tell.", "Within 0.3 eV of their bottom, the conduction bands have minima at a point near k = (0.11, 0.94, 0.48) (2 valleys, shared by 2 bands), at a point near k = (0, 0, 0.47) (2 valleys, 0.04 eV higher), at a point near k = (0.08, 0.99, 0.13) (4 valleys, 0.09 eV higher) and at a point near k = (0.12, 1, 0) (2 valleys, 0.26 eV higher). Here k is in the reciprocal axes of the conventional cell. Valleys with a barrier of under 15 meV between them count as one.", "If the real crystal has a gap, even HSE06 may leave it too narrow or closed, since the structure was relaxed without one, which can move the bonds that set it.", "The undoped values hang on the overlap, and the coefficient above all on the assumption that electrons and holes have the same relaxation time. At 300, 600 and 900 K the two sets disagree even in its sign, so the bands alone don't settle it.", "The highest power factor is sought among the dopings of 10¹⁷ to 10²¹ per cm³ that give the coefficient the carriers' own sign, and leave the Fermi level within 0.5 eV of the overlap. At 900 K it is still rising at one of those limits. At 300, 600 and 900 K its coefficient is under 100 μV/K in size, so the carriers' own conduction of heat would leave a poor thermoelectric."]}, "run_times": {"this_property": ["r²SCAN+SOC single point with band energies, 6 runs (14 atoms, 162 k-points): from 35 s (bands at 34 k-points) to 83 s (bands at 141 k-points) on 16 vCPUs (AMD EPYC), summing to 7.0 min.", "BoltzTraP2, band interpolation and Boltzmann transport (14 atoms, 13 bands, 655 irreducible k-points): 18 s on 4 vCPUs (AMD EPYC).", "BoltzTraP2, band interpolation and search for valleys (14 atoms, 13 bands, 655 irreducible k-points): 13 s on 4 vCPUs (AMD EPYC).", "Together these used 1.9 vCPU-hours."]}}